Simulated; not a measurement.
{"formula": "C24H20N2O10Pb2", "space_group": "P-1", "property": "effective masses", "method": {"name": "r²SCAN+rVV10 without spin–orbit coupling or phonons, as the bare bands' conductivity masses, averaged over each edge's carriers at 300 K", "program": "The DFT code and BoltzTraP2 26.3.1", "known_error": "We have no test on bands as narrow as its holes', whose masses depend strongly on the functional, and whose real carriers often hop as small polarons, while in our tests the electrons' masses of 12 semiconductors were 8% off HSE06's."}, "notes": ["A carrier's mass is the harmonic mean over directions.", "The distance to the next band is the least at one k-point, among the states within 0.1 eV of the edge.", "Spin–orbit coupling on its heavy atoms can change the masses markedly.", "Coordinates of k are in the reciprocal axes of the conventional cell.", "The remaining notes are on the crystal's structure and ground state.", "The gap in r²SCAN+rVV10 is typically 20 to 30% too narrow, by our tests.", "With spin–orbit coupling a gap in r²SCAN+rVV10 is usually too narrow, so it needn't be nearer the real one than the gap without."], "structure": {"cell": {"a": 7.159, "b": 8.934, "c": 9.684, "alpha": 77.67, "beta": 71.75, "gamma": 85.48}, "sites": [["N", "2i", 0.2191, 0.4541, 0.055], ["H", "2i", 0.0694, 0.1078, 0.0777], ["H", "2i", 0.1942, 0.5114, 0.4304], ["H", "2i", 0.248, 0.8182, 0.0797], ["H", "2i", 0.2654, 0.2161, 0.9425], ["H", "2i", 0.317, 0.7439, 0.9145], ["H", "2i", 0.2919, 0.1206, 0.1152], ["H", "2i", 0.28, 0.8303, 0.3252], ["H", "2i", 0.4453, 0.6833, 0.0441], ["H", "2i", 0.4825, 0.5291, 0.7529], ["H", "2i", 0.5064, 0.8538, 0.2976], ["Pb", "2i", 0.2528, 0.1152, 0.4638], ["C", "2i", 0.0102, 0.4065, 0.7788], ["C", "2i", 0.0603, 0.6731, 0.7614], ["C", "2i", 0.0697, 0.2694, 0.7071], ["C", "2i", 0.1146, 0.327, 0.1209], ["C", "2i", 0.129, 0.5357, 0.7159], ["C", "2i", 0.1553, 0.8209, 0.6735], ["C", "2i", 0.1645, 0.5836, 0.107], ["C", "2i", 0.189, 0.185, 0.0607], ["C", "2i", 0.2994, 0.7161, 0.0334], ["C", "2i", 0.3198, 0.523, 0.6021], ["C", "2i", 0.3284, 0.5047, 0.4608], ["C", "2i", 0.4918, 0.518, 0.6414], ["O", "2i", 0.0338, 0.7566, 0.3701], ["O", "2i", 0.0416, 0.9165, 0.6175], ["O", "2i", 0.225, 0.1949, 0.7116], ["O", "2i", 0.3299, 0.8518, 0.6511], ["O", "2i", 0.3801, 0.9063, 0.3074]], "relaxed_in": "r²SCAN+rVV10", "starting_structure": "a measured one from the Crystallography Open Database"}, "values": {"electron_mass_mₑ": 2.3, "electron_masses_by_direction_mₑ": {"at 26° from [11−1]": 1.6, "at 20° from [1−1−1]": 2.1, "at 18° from [101]": 4.4}, "electron_mass_within_layers_mₑ": 2.1, "electron_density_of_states_mass_mₑ": 2.1, "effective_density_of_conduction_states_at_300_K_per_cm3": 7.9e+19, "conduction_bottom_at": "zone-boundary point k = (0.5, 0.5, 0.5)", "distance_to_the_next_conduction_band_eV": 0.1, "hole_mass_mₑ": 11, "hole_masses_by_direction_mₑ": {"at 7° from b": 4.9, "at 11° from the normal to the ab plane": 18, "at 9° from the normal to the bc plane": 47}, "hole_mass_within_layers_mₑ": 8.9, "hole_density_of_states_mass_mₑ": 10, "effective_density_of_valence_states_at_300_K_per_cm3": 7.9e+20, "valence_top_at": "zone-boundary point k = (0.5, 0, 0.5)", "distance_to_the_next_valence_band_eV": 0.0}, "ground_state": {"method": "r²SCAN+rVV10", "program": "dft", "energy_above_hull_meV_per_atom": 161, "magnetic_order": "none"}, "notes_on_the_results": {"notes": ["The remaining notes are on the crystal's structure and ground state.", "Its volume ends 5% smaller than in the measured structure from which it began. The calculation leaves out thermal and zero-point expansion."]}, "run_times": {"this_property": ["r²SCAN+rVV10 single point with band energies, 6 runs (58 atoms, 18 k-points): from 11 s (bands at 1 k-point) to 65 s (bands at 320 k-points) on 16 vCPUs (AMD EPYC), summing to 4.1 min.", "BoltzTraP2, band interpolation and Boltzmann transport (58 atoms, 10 bands, 561 irreducible k-points): 6 s on 4 vCPUs (AMD EPYC).", "Together these used 66 vCPU-minutes."]}}